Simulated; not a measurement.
{"formula": "C16H18", "space_group": "C2/c", "property": "band gap", "method": {"name": "HSE06, without phonons or spin–orbit coupling, but for the values that name the coupling", "program": "dft", "known_error": "In our tests on crystals of molecules or rare-gas atoms, HSE06's gap was 2 to 4.6 eV narrower than our G₀W₀'s and 3.8 narrower than one measured band gap, though 0.3 above one edge of absorption."}, "notes": ["HSE06's band edges were sought on its k-mesh, at points where the ground state's bands lie at or near their edges, and where its own levels pointed to a narrower gap. So a place that symmetry doesn't fix is usually taken from those bands, and is only rough.", "Coordinates of k are in the reciprocal axes of the conventional cell."], "values": {"band_gap_eV": 5.08, "gap_type": "indirect", "valence_top_at": "near k = (0, 0.6, 0)", "conduction_bottom_at": "zone-boundary point k = (1, 0, 0)", "least_direct_gap_eV": 5.11, "least_direct_gap_at": "zone-boundary point k = (1, 0, 0)", "band_gap_with_spin_orbit_eV": 5.08}, "structure": {"cell": {"a": 10.279, "b": 5.471, "c": 19.202, "beta": 91.58}, "sites": [["C", "8f", 0.111, 0.249, 0.4998], ["C", "8f", 0.1351, 0.0181, 0.8859], ["C", "8f", 0.1447, 0.4837, 0.1138], ["C", "8f", 0.1663, 0.1435, 0.3217], ["C", "8f", 0.1796, 0.1233, 0.4497], ["C", "8f", 0.1838, 0.3757, 0.5501], ["C", "8f", 0.1826, 0.3554, 0.6781], ["C", "8f", 0.2455, 0.2089, 0.8819], ["H", "8f", 0.0054, 0.2483, 0.4997], ["H", "8f", 0.0356, 0.0861, 0.8862], ["H", "8f", 0.0448, 0.4174, 0.1132], ["H", "8f", 0.1253, 0.0609, 0.2741], ["H", "8f", 0.1253, 0.3266, 0.3262], ["H", "8f", 0.1421, 0.1717, 0.6735], ["H", "8f", 0.1457, 0.4381, 0.7254], ["H", "8f", 0.2435, 0.3087, 0.8326], ["H", "8f", 0.2478, 0.337, 0.9256]], "relaxed_in": "r²SCAN+rVV10", "starting_structure": "a measured one from the Crystallography Open Database"}, "ground_state": {"method": "r²SCAN+rVV10", "program": "dft", "energy_above_hull_meV_per_atom": 120, "band_gap_eV": 4.31, "magnetic_order": "none"}, "notes_on_the_results": {"notes": ["Spin–orbit coupling doesn't change the gap in r²SCAN on this structure, and so is taken not to change HSE06's.", "The remaining notes are on the crystal's structure and ground state.", "Its volume ends 5% smaller than in the measured structure from which it began. The calculation leaves out thermal and zero-point expansion."]}, "run_times": {"this_property": ["HSE06 single point with band energies (68 atoms, 12 k-points, bands at 4 k-points): 29 s on 16 vCPUs (Intel Xeon).", "r²SCAN single point, 2 runs (68 atoms): 8 s (80 k-points) and 10 s (25 k-points) on 16 vCPUs.", "r²SCAN single point with band energies, 2 runs (68 atoms, 25 k-points): 15 s (bands at 14 k-points) and 22 s (bands at 49 k-points) on 16 vCPUs (Intel Xeon).", "r²SCAN+SOC single point with band energies (68 atoms, 25 k-points, with a search for the band edges over many further k-points): 30 s on 16 vCPUs (Intel Xeon).", "Together these used 30 vCPU-minutes.", "Of these, the runs added for a study of the band edges with spin–orbit coupling (methods run: r²SCAN, r²SCAN+SOC) used 23 vCPU-minutes.", "A calculation may also rest on runs that weren't added for it."]}}